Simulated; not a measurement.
{"formula": "KRaVS4", "space_group": "P2_1/m", "property": "refractive index and optical absorption", "method": {"name": "r²SCAN+rVV10 by independent particles, moved to HSE06's gap, without excitons, local fields, phonons or spin–orbit coupling", "program": "dft", "known_error": "In our tests on 54 crystals with direct gaps over 1.2 eV, it missed the refractive index measured below the gap by 3% on average, while Abbe numbers were about a quarter too high, and absorption near the edge was often only half the measured."}, "notes": ["The onsets share the error of HSE06's gap. We have no test on such crystals, and in our tests on other compounds of early transition metals HSE06 was usually wider than the measured gap, mostly an edge of absorption, by 0.4 to 1.0 eV.", "Coordinates of k are in the reciprocal axes of the conventional cell.", "The remaining notes are on the crystal's structure and ground state.", "Nearly all the compounds of Ra from which the hull is built are copies of like elements' compounds, so a missing competing phase is likelier than usual.", "The gap in r²SCAN+rVV10 is typically 20 to 30% too narrow, by our tests."], "values": {"refractive_index_at_long_wavelengths": 2.28, "electronic_permittivity": 5.21, "refractive_index_at_589_nm": 2.5, "refractive_index_at_589_nm_by_polarisation": {"at 31° from c": 2.4, "at 13° from a": 2.53, "along b": 2.57}, "birefringence_at_long_wavelengths": 0.104, "birefringence_at_589_nm": 0.172, "abbe_number": null, "onset_of_direct_absorption_at_1_per_μm_eV": 2.72, "onset_above_band_gap_eV": 0.19, "onset_of_direct_absorption_at_10_per_μm_eV": 2.92, "direct_absorption_at_589_nm_per_μm": 0, "efficiency_of_an_ideal_solar_cell_0.5_μm_thick_by_direct_absorption_percent": 8.0}, "structure": {"cell": {"a": 6.851, "b": 6.738, "c": 9.036, "beta": 107.92}, "sites": [["K", "2e", 0.1879, 0.25, 0.4202], ["Ra", "2e", 0.2791, 0.25, 0.9634], ["V", "2e", 0.6838, 0.25, 0.7756], ["S", "2e", 0.8339, 0.25, 0.0272], ["S", "2e", 0.8998, 0.25, 0.6482], ["S", "4f", 0.5121, 0.0023, 0.2801]], "relaxed_in": "r²SCAN+rVV10", "starting_structure": "a guess, made by putting other elements into another crystal's structure, with its cell estimated from like compounds, by learned potentials and a fit to DFT's volumes"}, "ground_state": {"method": "r²SCAN+rVV10", "program": "dft", "energy_above_hull_meV_per_atom": 2, "magnetic_order": "none"}, "notes_on_the_results": {"notes": ["Every transition is moved up by 0.73 eV, which makes the least direct gap 2.59 eV, as in HSE06. The band gap in HSE06 is 2.53 eV, and without phonons nothing is absorbed between the two.", "The transition across r²SCAN+rVV10's least direct gap, at a point near k = (0.24, 0, −0.05), is forbidden or nearly so: its Kane energy 2|p|²/m is under 0.01 eV. The first transition at that point whose mean Kane energy is 1 eV or more lies 1.71 eV higher.", "Some polarisation reaches 1 per μm at 2.70 eV, and at 2.90 eV all of them do, a spread of 0.20 eV. The first polarisation lies along b and the last at 50° from c, 90° apart.", "Up to 10 eV, the mean ε₂, smoothed by 0.1 eV, has peaks of 4.8 at 3.4 eV, 6.5 at 4.3 eV, 4.9 at 5.9 eV and 4.6 at 8.9 eV.", "The mean index rises by 0.2677 from 656 to 486 nm, for an Abbe number of 5.6, which doesn't count, since the crystal absorbs at or near those wavelengths.", "Sunlight (AM1.5G) offers 5.8 mA/cm² above the band gap of 2.53 eV, of which a film 500 nm thick on a mirror, with no reflection at its front, absorbs 3.9 by direct transitions. With only the radiative loss of a perfect absorber with that gap, a film's efficiency would be 8.0%."]}, "run_times": {"this_property": ["HSE06 single point with band energies (14 atoms, 24 k-points, bands at 7 k-points): 21 s on 32 vCPUs (Intel Xeon).", "r²SCAN+rVV10 single point with independent-particle optics, 2 runs (14 atoms, 48 k-points): 93 s (1 k-point for the optics, 46 empty bands) and 29 min (91 empty bands, k·p interpolation between the k-points) on 4 vCPUs (Intel Xeon).", "Together these used 2.2 vCPU-hours."]}}